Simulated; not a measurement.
{"formula": "Cu3N", "space_group": "Pm-3m", "property": "the band gap in LAK, TASK, mTASK or HLE17, semilocal stand-ins for a hybrid", "method": {"name": "a meta-GGA made for gaps, starting from the crystal as relaxed in r²SCAN", "program": "VASP 6.6.1", "settings": {"functional": "TASK"}, "run_in": "TASK", "in_general": "Each meta-GGA is self-consistent on the ground state's structure and magnetic order, without spin–orbit coupling. In our tests against measured gaps, mean errors for s–p semiconductors and wide-gap insulators were: TASK +0.1 and −0.5 eV, mTASK +0.4 and +0.5, LAK −0.2 and −2.4, HLE17 −0.3 and −1.7, and r²SCAN −0.6 and −2.5. All were low for oxides with empty d shells, and TASK averaged −0.7 in oxides and fluorides. VASP gives the levels, and our own scripts find the band edges. Any check in GPAW calls Libxc through a wrapper of our own for LAK and HLE17, and makes some of its PAW files afresh."}, "structure": {"cell": {"a": 3.788}, "sites": [["Cu", "3c", 0, 0.5, 0.5], ["N", "1b", 0.5, 0.5, 0.5]], "relaxed_in": "r²SCAN", "starting_structure": "a measured one from the Crystallography Open Database"}, "values": {"band_gap_in_TASK_in_eV": 0.27, "excess_of_the_least_direct_gap_over_the_band_gap_in_TASK_in_eV": 0.6}, "notes_on_the_results": {"notes": ["Band gap in TASK, by VASP, on the structure that r²SCAN gave: 0.27 eV, indirect, from R to M. The least direct gap is 0.87 eV, at a point near k = (0.5, 0.5, 0.24). Here k is in the reciprocal axes of the conventional cell.", "Band gap in r²SCAN itself, by our DFT code in the ground state: 0.23 eV, indirect, from R to M."]}, "run_times": {"this_calculation": ["VASP, TASK ground state and band-edge search (4 atoms, 500 k-points): 80 s on 16 vCPUs (AMD EPYC)."]}}